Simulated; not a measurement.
{"formula": "Rb2Th2S5", "space_group": "Cmce", "property": "spin–orbit splittings at the band edges", "method": {"name": "r²SCAN with spin–orbit coupling", "program": "dft", "known_error": "In our tests on 11 semiconductors with no atom heavier than tellurium, r²SCAN's split-off energies were typically 5% under the measured ones (in Carrier and Wei, arXiv:cond-mat/0403409), while its gaps are usually too narrow, and its spin splittings have had only one test against measurement (Sakano et al., arXiv:1205.3005)."}, "notes": ["The bands, and so the gap, were made self-consistent with spin–orbit coupling, with no atom moved.", "The crystal has an inversion, which with time reversal keeps every level twofold, so no band's spins are split.", "Coordinates of k are in the reciprocal axes of the conventional cell.", "The remaining notes are on the crystal's structure and ground state.", "The gap in r²SCAN+rVV10 is typically 20 to 30% too narrow, by our tests.", "With spin–orbit coupling a gap in r²SCAN+rVV10 is usually too narrow, so it needn't be nearer the real one than the gap without."], "values": {"r²SCAN_gap_without_the_coupling_eV": 1.57, "r²SCAN_gap_with_the_coupling_eV": 1.45, "valence_top_at": "Γ", "conduction_bottom_at": "zone-boundary point k = (1, 0, 0)", "valence_spin_splitting_meV": 0, "valence_spin_splitting_coefficient_α_eV_Å": 0, "conduction_spin_splitting_meV": 0, "conduction_spin_splitting_coefficient_α_eV_Å": 0}, "structure": {"cell": {"a": 15.896, "b": 7.874, "c": 7.88}, "sites": [["Rb", "8d", 0.2074, 0, 0], ["Th", "8f", 0, 0.1648, 0.3352], ["S", "4a", 0, 0, 0], ["S", "16g", 0.1103, 0.1444, 0.6442]], "relaxed_in": "r²SCAN+rVV10", "starting_structure": "a calculated one from the Alexandria database"}, "ground_state": {"method": "r²SCAN+rVV10", "program": "dft", "energy_above_hull_meV_per_atom": 4, "magnetic_order": "none"}, "notes_on_the_results": {"notes": ["Without the coupling, the valence edge at Γ has three levels within 77 meV. With it, the second pair of levels there lies 203 meV lower than the first, and the third 263 meV lower. The closest fit to one threefold level has a split-off energy of 156 meV. That doesn't count as a value, since the fit misses one of the levels by 83 meV.", "Without the coupling, the conduction edge isn't a threefold level that lies clear of the other bands, so it gets no split-off energy."]}, "run_times": {"this_property": ["r²SCAN single point, 2 runs (18 atoms): 23 s (3×3×3 k-mesh) and 48 s (90 k-points) on 4 vCPUs (Intel Xeon).", "r²SCAN single point with band energies (18 atoms, 3×3×3 k-mesh, bands at 52 k-points): 11 s on 16 vCPUs (AMD EPYC).", "r²SCAN single point with band energies (18 atoms, 3×3×3 k-mesh, bands at 8 k-points): 32 s on 4 vCPUs (Intel Xeon).", "r²SCAN+SOC single point with band energies (18 atoms, 3×3×3 k-mesh, with a search for the band edges over many further k-points): 16 s on 16 vCPUs (AMD EPYC).", "Together these used 14 vCPU-minutes."]}}